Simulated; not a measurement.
{"formula": "ZnInPS", "space_group": "R3m", "property": "band gap under pressure", "method": {"name": "r²SCAN, from cells of slightly less and more volume with the shape and atoms relaxed, at 0 K", "program": "dft", "known_error": "In our tests of r²SCAN on nine mostly stiff crystals without moments, the gap's dE/d ln V was on average 1.0 eV from the measured one and its dE/dP 7 meV per GPa, though a soft crystal's error per GPa can be many times that."}, "notes": ["The remaining notes are on the crystal's structure and ground state.", "The gap in r²SCAN is typically 20 to 30% too narrow, by our tests."], "values": {"gap_slope_with_pressure_meV_per_GPa": 31.2, "gap_slope_with_log_volume_eV": -2.16, "least_direct_gap_slope_with_log_volume_eV": -2.16, "hydrostatic_bulk_modulus_GPa": 69.2}, "structure": {"cell": {"a": 4.033, "c": 19.538}, "sites": [["Zn", "3a", 0, 0, 0], ["In", "3a", 0, 0, 0.4977], ["P", "3a", 0, 0, 0.1196], ["S", "3a", 0, 0, 0.6279]], "relaxed_in": "r²SCAN", "starting_structure": "a calculated one from the Alexandria database"}, "ground_state": {"method": "r²SCAN", "program": "dft", "energy_above_hull_meV_per_atom": 67, "band_gap_eV": 1.24, "magnetic_order": "none"}, "notes_on_the_results": {"notes": ["With 2% less and more volume (steps of 0.02 in ln V), and the shape and atoms relaxed, the pressure changes by +1.44 and −1.32 GPa, which is a bulk modulus of 69.2 GPa. Each 1% of volume changes a by 0.34% and c by 0.31%.", "The r²SCAN gap changes by +42 meV when squeezed and by −45 meV when stretched, so dE/d ln V is −2.16 eV and dE/dP is 31.2 meV per GPa.", "The gap stays direct, so the least direct gap has nearly the same slope."]}, "run_times": {"this_property": ["r²SCAN relaxation in a fixed cell, 5 runs (4 atoms, 500 k-points): from 14 s (2 steps) to 25 s (4 steps) on 4 vCPUs (AMD EPYC), summing to 91 s.", "r²SCAN single point with band energies, 3 runs (4 atoms, 108 k-points, bands at 39 k-points): 6 to 8 s each on 4 vCPUs (AMD EPYC), summing to 21 s.", "Together these used 7.5 vCPU-minutes."]}}